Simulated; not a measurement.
{"formula": "TlCrO4F", "space_group": "C2/m", "property": "relaxed structure and formation energy", "method": {"name": "r²SCAN", "program": "our DFT code", "known_error": "On oxides and halides in our tests, it missed measured formation enthalpies by 0.07 eV per atom and volumes by 1% on average. Its competing phases and elements may have used any of our builds. Put on one zero, their energies agreed within 0.13 meV per atom in nine of ten, but about one magnetic run in fifty ended in another state."}, "notes": ["The values with spin–orbit coupling rest on a further run, with no atom moved. All the others leave it out. In our tests on six compounds, our DFT code and VASP differed by 0.01 eV per atom on average in the coupling's effect on the formation energy.", "The hull is built from a list of measured and predicted phases of these elements, in the same method. Most of those were relaxed by a learned potential and then loosely by DFT, which in a few left the potential's cell as it was.", "In our tests the cohesive energies of 22 transition metals missed by 0.4 eV per atom on average, and a compound carries its elements' errors in proportion.", "Without spin–orbit coupling, which lowers free atoms of Tl, Pb, Bi and Po, the cohesive energy is too high.", "A label such as O1 counts that element's sites, in the structure's order.", "Our list of phases has no other structure of this formula, so none was compared.", "The gap in r²SCAN is typically 20 to 30% too narrow, by our tests."], "values": {"formation_energy_eV_per_atom": -1.532, "energy_above_hull_meV_per_atom": 39, "cohesive_energy_eV_per_atom": 4.08, "band_gap_eV": 2.23, "gap_is_direct": false, "least_direct_gap_eV": 2.35, "density_g_per_cm3": 4.91, "volume_Å3_per_atom": 16.4, "magnetic_order": "none", "formation_energy_with_spin_orbit_eV_per_atom": -1.515, "band_gap_with_spin_orbit_eV": 2.23, "least_direct_gap_with_spin_orbit_eV": 2.36, "dimensions_of_bonding": 3, "is_polar": false, "nearest_neighbours_Å": {"Cr–O": 1.62, "Tl–F": 2.19}, "neighbours": {"Tl": "2 F at 2.19 and 2.20 Å and 4 O (2 at 2.20, 1 at 2.21 and 1 at 2.24 Å) [TlF₂O₄ octahedron, angles 76 to 98°]", "Cr": "4 O (1 at 1.62, 2 at 1.64 and 1 at 1.65 Å) [CrO₄ tetrahedron]", "O1": "1 Cr at 1.65 Å and 1 Tl at 2.21 Å (Cr–O–Tl 134°)", "O2": "1 Cr at 1.62 Å and 1 Tl at 2.24 Å (Cr–O–Tl 160°)", "O3": "1 Cr at 1.64 Å and 1 Tl at 2.20 Å (Cr–O–Tl 144°)", "F": "2 Tl at 2.19 and 2.20 Å (104° apart)"}, "shortest_distances_of_other_pairs_Å": {"Tl–Tl": 3.47, "Tl–Cr": 3.56}, "lowest_mixture_of_other_formulas": [{"formula": "TlCr3O8", "space_group": "C2/m", "share_of_atoms": 0.343, "formation_energy_eV_per_atom": -1.878, "structure_is_from": "the Materials Project"}, {"formula": "TlCrO4", "space_group": "Pnma", "share_of_atoms": 0.343, "formation_energy_eV_per_atom": -1.513, "structure_is_from": "the Materials Project"}, {"formula": "Tl2F5", "space_group": "P6_3mc", "share_of_atoms": 0.2, "formation_energy_eV_per_atom": -2.025, "structure_is_by_analogy": true}, {"formula": "O2", "space_group": "C2/m", "share_of_atoms": 0.114, "formation_energy_eV_per_atom": -0.028, "structure_is_from": "the Materials Project"}], "energy_above_that_mixture_meV_per_atom": 39}, "structure": {"cell": {"a": 8.56, "b": 7.032, "c": 8.793, "beta": 119.84}, "sites": [["Tl", "4i", 0.1705, 0, 0.2175], ["Cr", "4i", 0.3412, 0, 0.6788], ["O", "4i", 0.178, 0, 0.472], ["O", "4i", 0.4677, 0, 0.3188], ["O", "8j", 0.1759, 0.3121, 0.2202], ["F", "4i", 0.1248, 0, 0.9492]], "relaxed_in": "r²SCAN", "before_relaxation": {"source": "a calculated one from the Alexandria database", "space_group": "C2/m", "cell": {"a": 8.942, "b": 7.135, "c": 8.426, "beta": 117.02}, "sites": [["Tl", "4i", 0.1782, 0, 0.209], ["Cr", "4i", 0.3555, 0, 0.6963], ["O", "4i", 0.205, 0, 0.4849], ["O", "4i", 0.4588, 0, 0.3022], ["O", "8j", 0.1661, 0.312, 0.1988], ["F", "4i", 0.1047, 0, 0.9212]]}}, "notes_on_the_results": {"notes": ["DFT reaches this structure both by itself and after a learned potential has taken the relaxation's first steps. No distortion of lower symmetry was looked for, except any that an order of spins or orbitals brings, so the crystal may be unstable against one.", "Through its 4 O and 2 F, Tl shares an edge with 1 Tl, and corners with 4 Cr. Through its 4 O, Cr shares corners with 4 Tl.", "The formation energy is relative to hcp Tl, antiferromagnetic bcc Cr, O₂ molecules and F₂ molecules.", "No lower state came from starting with parallel or opposed spins.", "The band gap is indirect, from a point near k = (0, 0.44, 0) to a point near k = (0.33, 0, 0.27). The least direct gap lies at the zone-boundary point k = (0, 0, 0.5). Here k is in the reciprocal axes of the conventional cell."]}, "run_times": {"relaxation_and_ground_state": ["The learned potential PET-OMat, first guess at the structure, which DFT may not use (14 atoms): 10 s on 4 vCPUs (AMD EPYC).", "Our DFT code, r²SCAN single point, 7 runs (14 atoms): from 16 s to 29 s (both of those: 80 k-points, spin-polarised, light settings) on 4 vCPUs (Intel Xeon), summing to 2.4 min.", "Our DFT code, r²SCAN single point, 3 runs (28 atoms, 40 k-points, spin-polarised, light settings): 10 to 11 s each on 16 vCPUs (Intel Xeon), summing to 32 s.", "Our DFT code, r²SCAN relaxation (14 atoms, 48 k-points, 10 steps): 10 s on 16 vCPUs (Intel Xeon).", "Our DFT code, r²SCAN relaxation, 2 runs (14 atoms): 28 s (30 k-points, 2 steps) and 61 s (36 k-points, 8 steps) on 4 vCPUs (Intel Xeon).", "Our DFT code, r²SCAN single point with band energies (14 atoms, 48 k-points, bands at 102 k-points): 15 s on 16 vCPUs (Intel Xeon).", "Our DFT code, r²SCAN single point with band energies, 2 runs (14 atoms, 48 k-points): 33 s (bands at 25 k-points) and 39 s (bands at 30 k-points) on 4 vCPUs (Intel Xeon).", "Our DFT code, r²SCAN+SOC single point with band energies (14 atoms, 36 k-points, bands at 13 k-points): 12 s on 16 vCPUs (Intel Xeon).", "Together these used 39 vCPU-minutes."]}}